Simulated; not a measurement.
{"formula": "Bi5Al3Cl12", "space_group": "R-3c", "property": "relaxed structure and formation energy", "method": {"name": "r²SCAN+rVV10", "program": "dft"}, "notes": ["A learned potential took the relaxation's first steps, and DFT finished it. No distortion of lower symmetry was looked for, except any that an order of spins or orbitals brings, so the crystal may be unstable against one.", "The values with spin–orbit coupling rest on a further run, with no atom moved. All the others leave it out.", "The hull is built from a list of measured and predicted phases of these elements, in the same method. Most of those were relaxed by a learned potential and then loosely by DFT, which in a few left the potential's cell as it was.", "Without spin–orbit coupling, which lowers free atoms of Tl, Pb, Bi and Po, the cohesive energy is too high.", "A label such as Bi1 counts that element's sites, in the structure's order.", "The formation energy is relative to rhombohedral Bi, fcc Al and Cl₂ molecules.", "Our list of phases has no other structure of this formula, so none was compared.", "Without spin–orbit coupling, the gap in r²SCAN+rVV10 of a compound of Pb, Bi or Po can be far wider than the real one, as it is in PbTe and Bi₂Te₃.", "With spin–orbit coupling a gap in r²SCAN+rVV10 is usually too narrow, so it needn't be nearer the real one than the gap without."], "caution": "Some of these results are doubtful; see the notes after them.", "values": {"formation_energy_eV_per_atom": -1.344, "energy_above_hull_meV_per_atom": 16, "cohesive_energy_eV_per_atom": 3.33, "band_gap_eV": 2.04, "gap_is_direct": false, "least_direct_gap_eV": 2.08, "density_g_per_cm3": 4.33, "volume_Å3_per_atom": 29.71, "magnetic_order": "none", "formation_energy_with_spin_orbit_eV_per_atom": -1.353, "band_gap_with_spin_orbit_eV": 1.64, "least_direct_gap_with_spin_orbit_eV": 1.64, "dimensions_of_bonding": 3, "is_polar": false, "nearest_neighbours_Å": {"Al–Cl": 2.14, "Bi–Bi": 3.02}, "neighbours": {"Bi1": "3 Bi at 3.02 Å and 3 Cl at 3.34 Å [3 more Cl at 3.65 Å]", "Bi2": "4 Bi (2 at 3.02 and 2 at 3.27 Å) and 2 Cl at 3.36 Å [2 more Cl at 3.53 Å]", "Al": "4 Cl (2 at 2.14 and 2 at 2.16 Å) [AlCl₄ tetrahedron, angles 106 to 113°]", "Cl1": "1 Al at 2.14 Å", "Cl2": "1 Al at 2.16 Å and 2 Bi at 3.34 and 3.36 Å"}, "lowest_mixture_of_other_formulas": [{"formula": "AlCl3", "space_group": "C2/m", "share_of_atoms": 0.6, "formation_energy_eV_per_atom": -1.856, "structure_is_from": "the Materials Project"}, {"formula": "BiCl3", "space_group": "Cmc2_1", "share_of_atoms": 0.2, "formation_energy_eV_per_atom": -1.23, "structure_is_from": "our own calculations"}, {"formula": "Bi", "share_of_atoms": 0.2}], "energy_above_that_mixture_meV_per_atom": 16}, "measured": ["Measured at an unlisted temperature: a = 11.860 Å and c = 30.100 Å (Krebs et al., Journal of the Less-Common Metals 116, 159, 1986; COD 1530211). The relaxed volume is 2.8% smaller. In the measured cell, the relaxed fractional coordinates put every atom within 0.10 Å of its measured place.", "Measured: volume 30.56 Å³/atom (diffraction)."], "structure": {"cell": {"a": 11.74, "c": 29.871}, "sites": [["Bi", "12c", 0, 0, 0.1711], ["Bi", "18e", 0.1606, 0, 0.25], ["Al", "18e", 0.5258, 0, 0.25], ["Cl", "36f", 0.0037, 0.4235, 0.1912], ["Cl", "36f", 0.0527, 0.216, 0.4103]], "relaxed_in": "r²SCAN+rVV10", "before_relaxation": {"source": "a measured one from the Crystallography Open Database", "space_group": "R-3c", "cell": {"a": 11.86, "c": 30.1}, "sites": [["Bi", "12c", 0, 0, 0.173], ["Bi", "18e", 0.1616, 0, 0.25], ["Al", "18e", 0.5231, 0, 0.25], ["Cl", "36f", 0.0067, 0.4212, 0.1926], ["Cl", "36f", 0.0438, 0.2113, 0.4093]]}}, "notes_on_the_results": {"notes": ["Through its 3 Cl, Bi1 shares corners with 3 Bi (Bi–Cl–Bi 122°) and 3 Al. Through its 2 Cl, Bi2 shares corners with 2 Bi (Bi–Cl–Bi 122°) and 2 Al. Through its 4 Cl, Al shares corners with 4 Bi.", "The relaxed crystal is itself among the listed phases, one from the Materials Project, and the Materials Project or the COD lists a sample in its space group.", "No moments survive from a start with parallel spins.", "The band gap is indirect, from Γ to the zone-boundary point k = (0, 0.5, 1). The least direct gap lies at the zone-boundary point k = (0, 0.5, 1). Here k is in the reciprocal axes of the conventional cell.", "Its band edges weren't searched for again with spin–orbit coupling, so its gap with that may be too wide."], "on_the_method": {"known_error": "On compounds with a large volume per atom in our tests, it missed measured formation enthalpies by 0.06 eV per atom and volumes by 1.7% on average. Its competing phases and elements may have used any of our builds. Put on one zero, their energies agreed within 0.13 meV per atom in nine of ten, but about one magnetic run in fifty ended in another state."}}, "run_times": {"relaxation_and_ground_state": ["The learned potential PET-MAD, first guess at the structure, which DFT may not use (40 atoms): 13 s on 4 vCPUs (AMD EPYC).", "r²SCAN+rVV10 single point (40 atoms, 2×2×2 k-mesh, spin-polarised): 17 s on 16 vCPUs (AMD EPYC).", "r²SCAN+rVV10 single point (40 atoms, 9 k-points): 18 s on 4 vCPUs (AMD EPYC).", "r²SCAN+rVV10 relaxation, 2 runs (40 atoms): 23 s (50 k-points, 2 steps) and 26 s (2×2×2 k-mesh, 8 steps) on 16 vCPUs (AMD EPYC).", "r²SCAN+rVV10 single point with band energies, 2 runs (40 atoms, 2×2×2 k-mesh): 12 s (bands at 9 k-points) and 16 s (bands at 14 k-points) on 16 vCPUs (AMD EPYC).", "r²SCAN+rVV10+SOC single point with band energies (40 atoms, 9 k-points, bands at 8 k-points): 32 s on 16 vCPUs (AMD EPYC).", "Together these used 36 vCPU-minutes."]}}